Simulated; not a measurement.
{"formula": "KAgTiTe3", "space_group": "P2_1/m", "property": "band gap", "method": {"name": "HSE06, without phonons or spin–orbit coupling, but for the values that name the coupling", "program": "dft", "known_error": "In our tests on nine compounds of Cu with an early transition metal, HSE06 was usually too wide, by 0.3 eV on average, and in two such oxides of Ag it was within 0.25."}, "notes": ["HSE06's band edges were sought on its k-mesh, at points where the ground state's bands lie at or near their edges, and where its own levels pointed to a narrower gap. So a place that symmetry doesn't fix is usually taken from those bands, and is only rough.", "The change that spin–orbit coupling makes to the gap is from HSE06 made self-consistent with it.", "Coordinates of k are in the reciprocal axes of the conventional cell."], "structure": {"cell": {"a": 8.59, "b": 4.081, "c": 10.514, "beta": 110.42}, "sites": [["K", "2e", 0.2547, 0.25, 0.2872], ["Ag", "2e", 0.0685, 0.25, 0.6021], ["Ti", "2e", 0.6981, 0.25, 0.1669], ["Te", "2e", 0.0957, 0.25, 0.8695], ["Te", "2e", 0.5464, 0.25, 0.8778], ["Te", "2e", 0.7209, 0.25, 0.4314]], "relaxed_in": "r²SCAN+rVV10", "starting_structure": "a calculated one, made by putting other elements into a structure from the Materials Project or the Crystallography Open Database and relaxing it with the learned potential PET-OMat"}, "values": {"band_gap_eV": 0.44, "gap_type": "indirect", "valence_top_at": "Γ", "conduction_bottom_at": "zone-boundary point k = (0, 0, 0.5)", "least_direct_gap_eV": 0.52, "least_direct_gap_at": "near k = (0.03, 0, −0.14)", "band_gap_with_spin_orbit_eV": 0.33, "least_direct_gap_with_spin_orbit_eV": 0.42}, "ground_state": {"method": "r²SCAN+rVV10", "program": "dft", "energy_above_hull_meV_per_atom": 7, "band_gap_eV": 0.08, "band_gap_with_spin_orbit_eV": 0.0, "magnetic_order": "none"}, "notes_on_the_results": {"notes": ["The remaining notes are on the crystal's structure and ground state.", "Spin–orbit coupling takes the ground state's density of states at the Fermi level from 0.00 to 0.05 per eV per atom."]}, "run_times": {"this_property": ["HSE06 single point with band energies, 8 runs (12 atoms): from 14 s (12 k-points, bands at 7 k-points) to 36 s (48 k-points, bands at 9 k-points) on 16 vCPUs, summing to 3.5 min.", "HSE06 single point, 3 runs (12 atoms): from 11 s (12 k-points) to 19 s (48 k-points) on 16 vCPUs (AMD EPYC), summing to 45 s.", "HSE06+SOC single point with band energies, 3 runs (12 atoms, 30 k-points): from 2.8 min (bands at 1 k-point) to 8.2 min (bands at 13 k-points) on 16 vCPUs, summing to 16 min.", "Together these used 5.5 vCPU-hours."]}}